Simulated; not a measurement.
{"material": "amorphous SiO₂/largely crystalline HfO₂ with an oxide layer of 75% Sc and 25% Ba", "family": "dipole layers between amorphous silica and largely crystalline hafnia", "design": {"dopant": "Ba", "codopant": "Sc", "share": 75}, "added_cations_1e14_per_cm2": {"Ba": 1.81, "Sc": 5.44}, "method": "Learned potentials made this structure. NEP89 quenched the two films, and PET-MAD relaxed them, and then, with every mass set to 25 u, melted the middle of the stack at 5000 K, held it at 3200 K for 4.5 ps, cooled it to 1400 K in 9 ps and then to 100 K, and relaxed it. r²SCAN at 500 eV (PAW, Γ point, dipole correction) then relaxed it for up to 12 steps, towards 0.12 eV/Å. Atoms tagged 0 stayed where the potentials put them, and those tagged 2 moved as one body. The undoped stacks' and crystalline oxides' values were calculated beforehand in the DFT code, with the same PAW files. A threshold shift is the vacuum step of a blank, which is the same stack with a layer of HfO₂, less this stack's.", "check_against_measurements": "This method missed its check: for six elements, differences between mean shifts were 0.32 V off, where 0.25 was allowed and predicting no change gives 0.44. That supports a large change's direction, and not its size. The other quantities are unchecked. No measured shift was compared for Ba. Measured with Sc alone, in other stacks: −0.05 V for a whole film of its oxide, with fixed charge taken out (Adachi et al., ECS Transactions 11(4), 157, 2007).", "limits": "There is no silicon channel, gate metal or fixed charge, and the layer was put at the interface by hand. The potentials have no explicit long-range electrostatics. PET-MAD's energies favour large dipoles more than r²SCAN's do, so it probably exaggerates differences between layers. The slab's free faces can set its gap. The melt's height is fixed by an assumed volume for each oxide, which the added thickness mostly repeats.", "note": "This is one small glass. Its step scatters from glass to glass by 0.6 to 1.2 V, depending on the layer, so only the mean of many is a prediction. A state's shares are as the DFT code divides it among the atoms, and another division would give other shares.", "zero_of_the_shifts": "The blank only adds HfO₂ to HfO₂, which should shift nothing, yet its vacuum step lies 0.26 ± 0.05 V from that of the stack with no layer, for an unknown cause. So the zero of these shifts is unsure by about that much, and those from the blank were mostly more negative than the measured ones.", "threshold_shift_of_all_cells_V": {"mean": -0.555, "standard_error": 0.081, "cells": 128, "mean_from_the_stack_with_no_layer": -0.291}, "r2SCAN": {"vacuum_step_hafnia_less_silica_eV": 1.595, "slab_gap_eV": 2.597, "highest_filled_state_shares": {"O": 0.96, "Si": 0.0, "Hf": 0.04, "Sc": 0.0, "Ba": 0.0}, "lowest_empty_state_shares": {"O": 0.65, "Si": 0.32, "Hf": 0.0, "Sc": 0.0, "Ba": 0.02}, "threshold_shift_V": -3.417, "largest_force_left_eV_per_angstrom": 0.068, "dopants": {"Ba": {"effective_coordination_number": 6.34, "oxygen_bond_angstrom": 2.777, "share_of_its_oxygens_on_Si": 0.69, "share_of_its_oxygens_on_Hf": 0.5}, "Sc": {"effective_coordination_number": 4.76, "oxygen_bond_angstrom": 2.061, "share_of_its_oxygens_on_Si": 0.29, "share_of_its_oxygens_on_Hf": 0.67}}, "Si_O_Si_bridges": 43, "oxygens_on_one_Si": 10, "O_O_bonds": 0}, "structure_from_the_learned_potentials": {"cell_angstrom": [10.5, 10.5, 29.0], "elements": "O O Si O O O O O O Si Si Si Si O O Si O Si O O O Si Si O O Si O O Si O O O O Si O Si Si O O Si O O O O O O O O Si O O O Si O O O O Si Si Si Si O Si Si O O O O O Si O O Hf O O Hf O Hf Hf O O O Hf Hf O O Hf O Hf O Hf O O O Hf O Hf O O O O O Hf O O O O O O O O O O O O O O O O Hf O O Hf Hf O O O Hf O O Hf Hf O O O Hf O O Hf Hf O Hf Hf Hf Sc Sc O O O O O Sc O O Ba O Ba Sc O Sc O Sc O", "tags": "1100100101001000111011101110101010011110011010010110010101100001001110102121212121212111222222121111122122221112111121111112112222112222122121221111111111111111111", "positions_angstrom": [[1.106, 10.191, 13.696], [4.182, 8.364, 9.971], [0.344, 5.976, 6.258], [9.718, 9.804, 5.447], [3.644, 2.045, 12.38], [4.152, 6.838, 7.945], [7.251, 0.693, 5.331], [2.493, 0.219, 17.233], [0.529, 8.757, 7.565], [8.806, 9.02, 11.173], [0.458, 9.596, 8.937], [3.5, 6.407, 6.518], [4.653, 0.923, 13.194], [6.832, 5.11, 6.808], [0.654, 3.058, 7.99], [5.507, 4.121, 6.676], [6.683, 10.294, 9.785], [9.227, 6.414, 12.714], [7.643, 5.615, 9.108], [6.113, 8.684, 7.951], [2.218, 2.303, 9.932], [5.722, 3.168, 9.739], [8.372, 6.495, 10.241], [4.323, 5.068, 6.061], [2.414, 8.41, 14.999], [2.412, 9.27, 13.626], [7.383, 3.228, 13.071], [5.189, 3.599, 8.184], [0.742, 2.16, 9.323], [5.562, 2.706, 5.804], [5.549, 4.333, 10.812], [8.28, 10.356, 7.534], [8.228, 10.464, 11.72], [6.818, 10.139, 8.217], [4.544, 0.043, 5.415], [3.402, 1.658, 10.783], [7.769, 6.556, 15.404], [6.544, 5.639, 14.905], [9.789, 9.506, 9.998], [5.759, 1.071, 5.968], [3.595, 9.379, 7.565], [7.783, 8.019, 10.371], [7.111, 2.282, 10.196], [9.48, 6.137, 7.188], [7.318, 8.139, 15.349], [8.721, 3.647, 7.538], [3.735, 7.748, 5.556], [1.678, 8.811, 9.728], [0.486, 8.895, 5.931], [10.436, 3.0, 10.532], [7.907, 5.96, 11.801], [1.92, 6.02, 6.736], [4.563, 8.34, 8.369], [0.608, 2.817, 13.151], [1.916, 9.595, 5.486], [4.697, 1.921, 9.942], [0.292, 7.362, 5.362], [2.91, 9.044, 10.75], [6.999, 0.828, 10.976], [8.717, 0.44, 6.063], [3.476, 9.358, 5.937], [0.119, 4.393, 5.779], [10.071, 3.192, 6.774], [0.472, 3.812, 11.909], [9.642, 1.796, 6.061], [0.574, 0.648, 8.561], [4.492, 4.581, 13.682], [3.103, 0.102, 10.882], [5.87, 0.731, 12.138], [8.234, 5.179, 7.675], [9.941, 6.426, 10.053], [5.866, 0.78, 7.564], [6.67, 5.941, 22.142], [0.07, 2.825, 16.023], [4.921, 7.054, 21.851], [2.766, 3.693, 13.739], [6.669, 4.568, 23.614], [4.848, 0.132, 19.534], [1.423, 3.277, 23.242], [8.088, 4.449, 18.691], [3.172, 4.568, 23.613], [4.528, 8.935, 18.62], [8.421, 8.527, 23.238], [3.166, 8.791, 16.866], [1.424, 9.782, 21.656], [1.061, 5.699, 17.8], [9.141, 3.307, 19.824], [0.282, 3.033, 18.728], [3.17, 5.941, 22.14], [3.17, 9.818, 23.614], [10.171, 0.694, 22.138], [10.171, 4.57, 23.615], [3.171, 2.127, 23.669], [6.671, 7.377, 23.667], [1.301, 6.836, 19.333], [1.422, 4.532, 21.659], [1.362, 3.961, 16.975], [10.045, 5.911, 20.004], [4.845, 3.345, 16.292], [6.763, 0.21, 20.065], [8.147, 1.956, 18.807], [8.419, 4.532, 21.66], [8.421, 3.277, 23.242], [7.755, 10.246, 17.362], [10.171, 2.129, 23.666], [3.17, 7.377, 23.665], [4.921, 1.806, 21.852], [10.171, 7.38, 23.666], [9.073, 0.915, 14.957], [5.43, 5.121, 17.874], [2.528, 8.373, 12.178], [8.419, 9.782, 21.654], [2.027, 4.335, 11.823], [6.755, 7.786, 18.275], [6.651, 6.181, 20.065], [3.186, 6.363, 19.846], [8.42, 7.056, 21.851], [5.187, 1.521, 18.142], [10.247, 5.196, 12.39], [6.328, 9.026, 16.813], [1.649, 8.308, 18.08], [2.472, 4.756, 15.42], [8.659, 10.24, 19.291], [6.671, 0.691, 22.142], [9.324, 8.349, 18.998], [2.993, 0.736, 19.993], [10.17, 9.82, 23.608], [1.422, 8.527, 23.238], [4.921, 9.779, 21.657], [1.422, 1.809, 21.852], [8.31, 6.532, 18.882], [1.381, 1.187, 18.735], [4.922, 4.53, 21.657], [6.672, 2.127, 23.668], [6.672, 9.818, 23.613], [4.922, 8.525, 23.241], [10.204, 0.823, 20.095], [8.421, 1.808, 21.851], [3.171, 0.691, 22.143], [3.96, 1.554, 16.41], [1.421, 7.057, 21.85], [5.049, 6.722, 18.93], [10.17, 5.942, 22.143], [4.922, 3.276, 23.24], [6.364, 3.272, 17.784], [7.351, 1.947, 14.473], [5.306, 1.484, 14.528], [2.592, 2.634, 17.745], [4.719, 10.048, 16.183], [2.58, 2.03, 14.889], [9.478, 8.023, 12.323], [9.063, 1.722, 16.901], [7.481, 2.771, 16.233], [10.316, 0.312, 17.71], [10.09, 8.714, 16.208], [4.479, 7.206, 16.789], [1.86, 5.997, 9.848], [6.273, 4.691, 12.704], [8.991, 6.42, 14.294], [4.695, 5.251, 15.844], [3.819, 10.096, 13.479], [0.493, 1.427, 14.524], [8.536, 6.381, 16.82]]}, "structure_after_r2SCAN": {"cell_angstrom": [10.5, 10.5, 29.0], "elements": "O O Si O O O O O O Si Si Si Si O O Si O Si O O O Si Si O O Si O O Si O O O O Si O Si Si O O Si O O O O O O O O Si O O O Si O O O O Si Si Si Si O Si Si O O O O O Si O O Hf O O Hf O Hf Hf O O O Hf Hf O O Hf O Hf O Hf O O O Hf O Hf O O O O O Hf O O O O O O O O O O O O O O O O Hf O O Hf Hf O O O Hf O O Hf Hf O O O Hf O O Hf Hf O Hf Hf Hf Sc Sc O O O O O Sc O O Ba O Ba Sc O Sc O Sc O", "tags": "1100100101001000111011101110101010011110011010010110010101100001001110102121212121212111222222121111122122221112111121111112112222112222122121221111111111111111111", "positions_angstrom": [[1.165, 10.072, 13.539], [4.21, 8.366, 9.96], [0.344, 5.976, 6.258], [9.718, 9.804, 5.447], [3.708, 1.939, 12.328], [4.152, 6.838, 7.945], [7.251, 0.693, 5.331], [2.567, -0.007, 17.121], [0.529, 8.757, 7.565], [8.827, 8.988, 11.18], [0.458, 9.596, 8.937], [3.5, 6.407, 6.518], [4.691, 0.79, 13.13], [6.832, 5.11, 6.808], [0.654, 3.058, 7.99], [5.507, 4.121, 6.676], [6.756, 10.272, 9.777], [9.326, 6.347, 12.648], [7.626, 5.615, 9.095], [6.113, 8.684, 7.951], [2.284, 2.29, 9.852], [5.752, 3.13, 9.727], [8.375, 6.475, 10.23], [4.323, 5.068, 6.061], [2.447, 8.246, 14.879], [2.452, 9.135, 13.54], [7.429, 2.977, 12.94], [5.189, 3.599, 8.184], [0.789, 2.146, 9.306], [5.562, 2.706, 5.804], [5.596, 4.285, 10.8], [8.28, 10.356, 7.534], [8.284, 10.452, 11.721], [6.818, 10.139, 8.217], [4.544, 0.043, 5.415], [3.44, 1.618, 10.732], [7.885, 6.347, 15.321], [6.688, 5.4, 14.802], [9.778, 9.474, 9.974], [5.759, 1.071, 5.968], [3.595, 9.379, 7.565], [7.775, 7.987, 10.417], [7.152, 2.247, 10.138], [9.48, 6.137, 7.188], [7.396, 7.912, 15.238], [8.721, 3.647, 7.538], [3.735, 7.748, 5.556], [1.682, 8.791, 9.689], [0.486, 8.895, 5.931], [10.488, 2.936, 10.528], [7.999, 5.864, 11.767], [1.92, 6.02, 6.736], [4.563, 8.34, 8.369], [0.64, 2.758, 13.138], [1.916, 9.595, 5.486], [4.739, 1.868, 9.892], [0.292, 7.362, 5.362], [2.915, 9.019, 10.711], [7.057, 0.815, 10.969], [8.717, 0.44, 6.063], [3.476, 9.358, 5.937], [0.119, 4.393, 5.779], [10.071, 3.192, 6.774], [0.559, 3.736, 11.894], [9.642, 1.796, 6.061], [0.574, 0.648, 8.561], [4.585, 4.391, 13.631], [3.066, 0.077, 10.803], [5.878, 0.608, 12.046], [8.234, 5.179, 7.675], [9.931, 6.444, 9.956], [5.866, 0.78, 7.564], [6.762, 5.726, 22.014], [0.152, 2.682, 15.907], [5.013, 6.839, 21.723], [2.845, 3.54, 13.723], [6.761, 4.353, 23.486], [4.932, -0.108, 19.434], [1.515, 3.062, 23.114], [8.172, 4.233, 18.588], [3.264, 4.353, 23.485], [4.642, 8.711, 18.479], [8.514, 8.312, 23.11], [3.242, 8.564, 16.762], [1.516, 9.568, 21.527], [1.199, 5.497, 17.744], [9.218, 3.104, 19.732], [0.341, 2.818, 18.595], [3.262, 5.726, 22.012], [3.263, 9.603, 23.486], [10.263, 0.479, 22.01], [10.263, 4.356, 23.487], [3.264, 1.912, 23.541], [6.764, 7.162, 23.539], [1.395, 6.657, 19.263], [1.515, 4.317, 21.53], [1.445, 3.755, 16.94], [10.132, 5.711, 19.879], [4.918, 3.119, 16.213], [6.849, 0.0, 19.936], [8.229, 1.751, 18.693], [8.512, 4.317, 21.531], [8.514, 3.062, 23.114], [7.844, 10.025, 17.24], [10.263, 1.914, 23.538], [3.262, 7.162, 23.536], [5.013, 1.591, 21.724], [10.263, 7.165, 23.538], [9.17, 0.735, 14.867], [5.513, 4.888, 17.787], [2.543, 8.245, 12.083], [8.512, 9.567, 21.526], [2.126, 4.206, 11.79], [6.833, 7.513, 18.077], [6.742, 5.993, 19.942], [3.28, 6.179, 19.739], [8.513, 6.842, 21.722], [5.283, 1.265, 18.02], [10.407, 5.199, 12.24], [6.416, 8.826, 16.699], [1.729, 8.107, 17.981], [2.578, 4.574, 15.387], [8.728, 10.048, 19.186], [6.763, 0.476, 22.013], [9.395, 8.159, 18.859], [3.088, 0.514, 19.868], [10.262, 9.605, 23.48], [1.514, 8.312, 23.11], [5.013, 9.564, 21.529], [1.515, 1.594, 21.723], [8.396, 6.322, 18.782], [1.475, 0.968, 18.643], [5.014, 4.315, 21.528], [6.764, 1.912, 23.54], [6.764, 9.603, 23.485], [5.014, 8.31, 23.112], [10.288, 0.623, 19.965], [8.513, 1.593, 21.722], [3.263, 0.477, 22.014], [4.044, 1.321, 16.331], [1.513, 6.842, 21.721], [5.134, 6.498, 18.825], [10.262, 5.728, 22.014], [5.014, 3.061, 23.112], [6.441, 3.038, 17.693], [7.443, 1.72, 14.392], [5.385, 1.287, 14.462], [2.675, 2.402, 17.65], [4.782, 9.806, 16.043], [2.661, 1.833, 14.784], [9.533, 7.968, 12.289], [9.176, 1.577, 16.821], [7.559, 2.567, 16.122], [10.404, 0.143, 17.575], [10.153, 8.543, 16.16], [4.515, 6.956, 16.672], [1.853, 6.013, 9.998], [6.372, 4.521, 12.723], [9.129, 6.253, 14.22], [4.789, 5.039, 15.789], [3.865, 9.944, 13.346], [0.566, 1.279, 14.452], [8.662, 6.154, 16.718]]}, "run_times": ["melt and quench of 2 cells with the learned potential PET-MAD, 64 runs (163 atoms): 2,089 to 5,390 s each on 4 vCPUs (AMD EPYC, Intel Xeon).", "r²SCAN relaxation, 128 runs (163 atoms): 116 to 1,160 s each on 16 vCPUs (AMD EPYC, Intel Xeon).", "HSE06 single point, 4 runs (163 atoms): 442 to 1,558 s each on 16 vCPUs (AMD EPYC, Intel Xeon)."]}